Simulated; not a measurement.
{"formula": "WMoTeSe3", "space_group": "P-6m2", "property": "spin–orbit splittings at the band edges", "method": {"name": "r²SCAN with spin–orbit coupling", "program": "dft", "known_error": "In our tests on 11 semiconductors with no atom heavier than tellurium, r²SCAN's split-off energies were typically 5% under the measured ones (in Carrier and Wei, arXiv:cond-mat/0403409), while its gaps are usually too narrow, and its spin splittings have had only one test against measurement (Sakano et al., arXiv:1205.3005)."}, "notes": ["The bands, and so the gap, were made self-consistent with spin–orbit coupling, with no atom moved.", "Coordinates of k are in the reciprocal axes of the conventional cell.", "The remaining notes are on the crystal's structure and ground state.", "Without spin–orbit coupling, a narrow gap in r²SCAN+rVV10 of a compound of Sb, Te, Hg or Tl can be too wide as well as too narrow."], "structure": {"cell": {"a": 3.356, "c": 26.845}, "sites": [["W", "2g", 0, 0, 0.2426], ["Mo", "1c", "1/3", "2/3", 0], ["Mo", "1d", "1/3", "2/3", 0.5], ["Te", "2g", 0, 0, 0.4304], ["Se", "2g", 0, 0, 0.0611], ["Se", "2h", "1/3", "2/3", 0.1813], ["Se", "2h", "1/3", "2/3", 0.304]], "relaxed_in": "r²SCAN+rVV10", "starting_structure": "a calculated one from the Alexandria database"}, "values": {"r²SCAN_gap_without_the_coupling_eV": 0.61, "r²SCAN_gap_with_the_coupling_eV": 0.58, "valence_top_at": "near k = (0.49, 0.02, 0.02)", "conduction_bottom_at": "K", "valence_spin_splitting_meV": 61, "valence_spin_splitting_coefficient_α_eV_Å": 0.8, "conduction_spin_splitting_meV": 20}, "ground_state": {"method": "r²SCAN+rVV10", "program": "dft", "energy_above_hull_meV_per_atom": 26, "magnetic_order": "none"}, "notes_on_the_results": {"notes": ["Without the coupling, the conduction edge at K has three levels within 273 meV. With it, the second pair of levels there lies 247 meV higher than the first, and the third 279 meV higher. The closest fit to one threefold level has a split-off energy of 37 meV. That doesn't count as a value, since the fit misses one of the levels by 13 meV.", "Without the coupling, the valence edge isn't a threefold level that lies clear of the other bands, so it gets no split-off energy.", "Spins at the valence edge: the band's two branches lie 61 meV apart. The edge lies 0.040 Å⁻¹ from M, where time reversal makes them meet, and 13 meV higher than the band there. Near M they part by 2αk, with a linear coefficient α of 0.80 eV Å along [0 1 0] and next to nothing across it. The spins keep mostly to one axis, along [0 0 1]. Their component along it makes up 100% of their squared length, with each direction of k weighted by its splitting squared. Rashba's pattern makes up 50% of the spins' squared length, with the same weights.", "Spins at the conduction edge: the band's two branches lie 20 meV apart, with their spins along [0 0 1]. The edge is a valley away from the k-points at which time reversal makes them meet, so it has no linear coefficient."]}, "run_times": {"this_property": ["r²SCAN single point, 2 runs (12 atoms): 9 s (49 k-points) and 25 s (242 k-points) on 4 vCPUs (AMD EPYC).", "r²SCAN single point with band energies (12 atoms, 162 k-points, bands at 66 k-points): 10 s on 16 vCPUs (AMD EPYC).", "r²SCAN single point with band energies (12 atoms, 162 k-points, bands at 14 k-points): 24 s on 4 vCPUs (AMD EPYC).", "r²SCAN+SOC single point with band energies (12 atoms, 64 k-points, with a search for the band edges over many further k-points): 37 s on 16 vCPUs (AMD EPYC).", "Together these used 16 vCPU-minutes."]}}